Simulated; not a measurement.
{"formula": "Ag2CO3", "space_group": "P2_1/m", "property": "elastic stiffness", "method": {"name": "r²SCAN, from the stresses under strains of about 1% with the atoms relaxed, at 0 K", "program": "dft", "known_error": "In our tests of r²SCAN on semiconductors and insulators without moments, the bulk modulus was typically 6% from the measured one (167 crystals), and the shear modulus 4%, mostly too high (57)."}, "notes": ["The constants are the independent ones, in Voigt's notation, with x along a and y in the plane of a and b.", "The first three moduli are a polycrystal's, as Hill's means of Reuss's and Voigt's bounds, and they give the sound speeds and the Debye temperature. The hydrostatic bulk modulus is a single crystal's, in the limit of zero pressure. The minimum conductivity is Cahill's estimate of what vibrations alone would carry in the same solid fully disordered, at high temperature, and isn't the crystal's.", "An elastically stable crystal can still have unstable vibrations.", "The remaining notes are on the crystal's structure and ground state.", "r²SCAN puts Cu's and Ag's filled d levels too high, so such a compound's gap is typically 0.8 to 1.5 eV too narrow, and can close."], "caution": "Some of these results are doubtful; see the notes after them.", "values": {"bulk_modulus_GPa": 64.9, "shear_modulus_GPa": 16.7, "young_modulus_GPa": 46.2, "poisson_ratio": 0.38, "elastically_stable": true, "elastic_constants_GPa": {"C11": 61.6, "C12": 44.1, "C13": 56.4, "C22": 165, "C23": 96.6, "C33": 129, "C44": 27.0, "C55": 24.2, "C66": 7.8, "C15": 14.1, "C25": 28.5, "C35": 35.5, "C46": 9.0}, "density_g_per_cm3": 6.1, "hydrostatic_bulk_modulus_GPa": 46.5, "bulk_modulus_bounds_GPa": [46.5, 83.2], "shear_modulus_bounds_GPa": [11.2, 22.3], "universal_anisotropy_index": 5.8, "bulk_over_shear_modulus": 3.87, "young_moduli_along_x_y_z_GPa": [36.7, 91.7, 41.3], "linear_compressibilities_along_x_y_z_per_TPa": [14.4, 2.79, 4.36], "longitudinal_sound_speed_km_per_s": 3.78, "transverse_sound_speed_km_per_s": 1.66, "mean_sound_speed_km_per_s": 1.87, "debye_temperature_K": 240, "minimum_lattice_thermal_conductivity_W_per_m_K": 0.73}, "measured": ["Measured: density 6.077 g/cm³ (given as specific gravity).", "Measured: density 6077 kg/m³ (298 K).", "Measured: density 6.077 g/cm³ (monoclinic, 293 K)."], "structure": {"cell": {"a": 3.181, "b": 9.642, "c": 4.905, "beta": 93.65}, "sites": [["Ag", "4f", 0.2363, 0.0716, 0.2007], ["C", "2e", 0.7977, 0.25, 0.7146], ["O", "2e", -0.0256, 0.25, 0.9601], ["O", "4f", 0.2897, 0.6348, 0.4069]], "relaxed_in": "r²SCAN", "starting_structure": "a calculated one from the Alexandria database"}, "ground_state": {"method": "r²SCAN", "program": "dft", "energy_above_hull_meV_per_atom": 0, "magnetic_order": "none"}, "notes_on_the_results": {"notes": ["The crystal is so anisotropic that its polycrystal's moduli are only a rough guide."]}, "run_times": {"this_property": ["r²SCAN relaxation in a fixed cell for the elastic constants, 9 runs (12 atoms, 360 k-points): from 12 s (5 steps) to 51 s (6 steps) on 16 vCPUs, summing to 4.2 min.", "r²SCAN single point for the elastic constants (12 atoms, 360 k-points): 9 s on 16 vCPUs (Intel Xeon).", "Together these used 70 vCPU-minutes."]}}